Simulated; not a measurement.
{"formula": "ScVNi2Sn2", "space_group": "Pmn2_1", "property": "relaxed structure and formation energy", "method": {"name": "r²SCAN", "program": "dft", "known_error": "On alloys and other crystals with few anions or none in our tests, it missed measured formation enthalpies by 0.05 eV per atom and volumes by 1.5% on average. Its competing phases and elements may have used any of our builds. Put on one zero, their energies agreed within 0.13 meV per atom in nine of ten, but about one magnetic run in fifty ended in another state."}, "notes": ["A learned potential took the relaxation's first steps, and DFT finished it. No distortion of lower symmetry was looked for, except any that an order of spins or orbitals brings, so the crystal may be unstable against one.", "The values with spin–orbit coupling rest on a further run, with no atom moved. All the others leave it out.", "The hull is built from a list of measured and predicted phases of these elements, in the same method. Most of those were relaxed by a learned potential and then loosely by DFT, which in a few left the potential's cell as it was.", "In our tests the cohesive energies of 22 transition metals missed by 0.4 eV per atom on average, and a compound carries its elements' errors in proportion.", "A label such as Ni1 counts that element's sites, in the structure's order.", "In an intermetallic compound, boride, carbide or silicide of a transition metal, the gap in r²SCAN can be too wide as well as too narrow."], "caution": "Some of these results are doubtful; see the notes after them.", "structure": {"cell": {"a": 4.204, "b": 8.392, "c": 5.965}, "sites": [["Sc", "2a", 0, 0.1224, 0], ["V", "2a", 0, 0.6257, 0.0203], ["Ni", "2a", 0, 0.3881, 0.2725], ["Ni", "2a", 0, 0.8558, 0.2431], ["Sn", "2a", 0, 0.1304, 0.4968], ["Sn", "2a", 0, 0.6214, 0.5264]], "relaxed_in": "r²SCAN", "before_relaxation": {"source": "a calculated one from the Open Quantum Materials Database", "space_group": "Pmn2_1", "cell": {"a": 4.224, "b": 8.42, "c": 5.99}, "sites": [["Sc", "2a", 0, 0.1227, 0], ["V", "2a", 0, 0.6259, 0.0175], ["Ni", "2a", 0, 0.3874, 0.2699], ["Ni", "2a", 0, 0.8566, 0.2432], ["Sn", "2a", 0, 0.1304, 0.4962], ["Sn", "2a", 0, 0.6208, 0.525]]}}, "values": {"formation_energy_eV_per_atom": -0.456, "energy_above_hull_meV_per_atom": 0, "cohesive_energy_eV_per_atom": 4.54, "band_gap_eV": 0.42, "gap_is_direct": false, "least_direct_gap_eV": 0.57, "density_g_per_cm3": 7.11, "volume_Å3_per_atom": 17.54, "magnetic_order": "none", "formation_energy_with_spin_orbit_eV_per_atom": -0.456, "band_gap_with_spin_orbit_eV": 0.42, "least_direct_gap_with_spin_orbit_eV": 0.57, "dimensions_of_bonding": 3, "is_polar": true, "nearest_neighbours_Å": {"V–Ni": 2.34, "Ni–Sn": 2.48, "Sc–Ni": 2.61}, "neighbours": {"Sc": "4 Ni (2 at 2.61, 1 at 2.67 and 1 at 2.76 Å) and 6 Sn at 2.96 to 3.01 Å", "V": "4 Ni (1 at 2.34, 1 at 2.50 and 2 at 2.57 Å) and 6 Sn (2 at 2.94, 3 at 2.95 and 1 at 3.02 Å)", "Ni1": "4 Sn (1 at 2.48, 1 at 2.54 and 2 at 2.57 Å), 3 V (1 at 2.50 and 2 at 2.57 Å) and 1 Sc at 2.76 Å", "Ni2": "1 V at 2.34 Å, 4 Sn (2 at 2.57, 1 at 2.59 and 1 at 2.76 Å) and 3 Sc (2 at 2.61 and 1 at 2.67 Å)", "Sn1": "4 Ni (1 at 2.54, 2 at 2.57 and 1 at 2.76 Å), 2 V at 2.94 Å and 4 Sc (1 at 2.96, 2 at 2.99 and 1 at 3.00 Å)", "Sn2": "4 Ni (1 at 2.48, 2 at 2.57 and 1 at 2.59 Å), 4 V (3 at 2.95 and 1 at 3.02 Å) and 2 Sc at 3.01 Å"}, "shortest_distances_of_other_pairs_Å": {"Ni–Ni": 3.93}, "lowest_mixture_of_other_formulas": [{"formula": "Sc3Ni4Sn3", "space_group": "P3m1", "share_of_atoms": 0.556, "formation_energy_eV_per_atom": -0.634, "structure_is_from": "our own calculations"}, {"formula": "V2Sn", "space_group": "I4/mmm", "share_of_atoms": 0.244, "formation_energy_eV_per_atom": -0.17, "structure_is_from": "OQMD"}, {"formula": "Ni6Sn5", "space_group": "C2/c", "share_of_atoms": 0.188, "formation_energy_eV_per_atom": -0.226, "structure_is_from": "our own calculations"}, {"formula": "VNi2", "space_group": "Immm", "share_of_atoms": 0.013, "formation_energy_eV_per_atom": -0.226, "structure_is_from": "the Materials Project"}], "energy_above_that_mixture_meV_per_atom": -17}, "notes_on_the_results": {"notes": ["With a gap as narrow as this crystal's, r²SCAN can put the wrong valley lowest, as it does in Ge.", "The formation energy is relative to hcp Sc (ferromagnetic in r²SCAN, unlike the real metal; the moments lower that metal by about 40 meV per Sc atom), bcc V, ferromagnetic fcc Ni and grey Sn.", "Another structure of this formula, one from our own calculations in space group P-4m2, lies 7 meV per atom above the crystal.", "No moments survive from a start with parallel spins.", "The band gap is indirect, from the zone-boundary point k = (0, 0.5, 0) to the zone-boundary point k = (0.5, 0, 0). The least direct gap lies at Γ. Here k is in the reciprocal axes of the conventional cell."]}, "run_times": {"relaxation_and_ground_state": ["The learned potential PET-OMat, first guess at the structure, which DFT may not use (12 atoms): 9 s on 4 vCPUs (AMD EPYC).", "r²SCAN single point, 4 runs (12 atoms): from 15 s (60 k-points) to 29 s (256 k-points) on 4 vCPUs (AMD EPYC), summing to 96 s.", "r²SCAN relaxation (12 atoms, 96 k-points, 4 steps): 11 s on 16 vCPUs (AMD EPYC).", "r²SCAN single point with band energies (12 atoms, 108 k-points, bands at 136 k-points): 17 s on 16 vCPUs (AMD EPYC).", "r²SCAN single point with band energies, 2 runs (12 atoms, 108 k-points): 20 s (bands at 7 k-points) and 23 s (bands at 26 k-points) on 4 vCPUs (AMD EPYC).", "r²SCAN+SOC single point with band energies (12 atoms, 60 k-points, bands at 12 k-points): 16 s on 16 vCPUs (AMD EPYC).", "Together these used 22 vCPU-minutes."]}}